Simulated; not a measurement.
{"formula": "RbAgPb2Br6", "space_group": "R3", "property": "refractive index and optical absorption", "method": {"name": "r²SCAN+rVV10 by independent particles, moved to HSE06's gap, without excitons, local fields, phonons or spin–orbit coupling", "program": "dft", "known_error": "In our tests on 54 crystals with direct gaps over 1.2 eV, it missed the refractive index measured below the gap by 3% on average, while Abbe numbers were about a quarter too high, and absorption near the edge was often only half the measured."}, "notes": ["The onsets share the error of HSE06's gap. In our tests on 56 compounds of Tl, Pb or Bi, HSE06 without spin–orbit coupling missed the measured gap by 0.5 eV on average, and was usually too wide.", "If this is a halide perovskite, its gap with the coupling is far too narrow: in our tests by 0.5 eV with germanium, and in static cubic cells by 1.1 to 2.1 with tin and 1.5 with lead.", "Coordinates of k are in the reciprocal axes of the conventional cell.", "The remaining notes are on the crystal's structure and ground state.", "r²SCAN+rVV10 puts Cu's and Ag's filled d levels too high, so such a compound's gap is typically 1 to 2 eV too narrow, and can close.", "With spin–orbit coupling a gap in r²SCAN+rVV10 is usually too narrow, so it needn't be nearer the real one than the gap without."], "caution": "Some of these results are doubtful; see the notes after them.", "values": {"refractive_index_at_long_wavelengths": 2.09, "electronic_permittivity": 4.36, "refractive_index_at_589_nm": 2.2, "refractive_index_at_589_nm_by_polarisation": {"across c": 2.21, "along c": 2.2}, "birefringence_at_long_wavelengths": 0.009, "birefringence_at_589_nm": 0.009, "abbe_number": 12, "onset_of_direct_absorption_at_1_per_μm_eV": 3.46, "onset_above_band_gap_eV": 0.12, "onset_of_direct_absorption_at_10_per_μm_eV": 3.68, "direct_absorption_at_589_nm_per_μm": 0, "efficiency_of_an_ideal_solar_cell_0.5_μm_thick_by_direct_absorption_percent": 1.4}, "structure": {"cell": {"a": 7.709, "c": 20.451}, "sites": [["Rb", "3a", 0, 0, 0], ["Ag", "3a", 0, 0, 0.4802], ["Pb", "3a", 0, 0, 0.2814], ["Pb", "3a", 0, 0, 0.7948], ["Br", "9b", 0.013, 0.332, 0.5468], ["Br", "9b", 0.0223, 0.607, 0.05]], "relaxed_in": "r²SCAN+rVV10", "starting_structure": "a calculated one from the Alexandria database"}, "ground_state": {"method": "r²SCAN+rVV10", "program": "dft", "energy_above_hull_meV_per_atom": 76, "magnetic_order": "none"}, "notes_on_the_results": {"notes": ["Every transition is moved up by 0.40 eV, which makes the least direct gap 3.46 eV, as in HSE06. The band gap in HSE06 is 3.34 eV, and without phonons nothing is absorbed between the two.", "The transition across r²SCAN+rVV10's least direct gap, at a point near k = (0.09, −0.07, 0.17), is allowed: its Kane energy 2|p|²/m is 1.67 eV, as a mean over polarisations (1.4 across c and 2.2 along c).", "Up to 10 eV, the mean ε₂, smoothed by 0.1 eV, has peaks of 5.6 at 5.2 eV, 3.3 at 7.9 eV and 3.2 at 8.8 eV.", "Spin–orbit coupling, which is left out, narrows the least direct gap by 1.08 eV, and may move the onsets by as much. The Abbe number would be lower, with the edge so near to blue light. A solar cell's efficiency could be far from this one."]}, "run_times": {"this_property": ["HSE06 single point with band energies (10 atoms, 3×3×3 k-mesh, bands at 5 k-points): 27 s on 16 vCPUs (Intel Xeon).", "r²SCAN+rVV10 single point with independent-particle optics (10 atoms, 4×4×4 k-mesh, 109 bands, k·p interpolation between the k-points): 25 s on 4 vCPUs (AMD EPYC).", "r²SCAN+rVV10 single point with independent-particle optics (10 atoms, 4×4×4 k-mesh, 1 k-point for the optics, 25 empty bands): 30 s on 4 vCPUs (AMD EPYC).", "Together these used 11 vCPU-minutes."]}}